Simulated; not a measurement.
{"formula": "Rb2MgIBr3", "space_group": "Immm", "property": "refractive index and optical absorption", "method": {"name": "r²SCAN+rVV10 by independent particles, moved to HSE06's gap, without excitons, local fields, phonons or spin–orbit coupling", "program": "dft", "known_error": "In our tests on 54 crystals with direct gaps over 1.2 eV, it missed the refractive index measured below the gap by 3% on average, while Abbe numbers were about a quarter too high, and absorption near the edge was often only half the measured."}, "notes": ["If p, d or f levels of I form a band edge, spin–orbit coupling mixes them, which can shrink the spread between polarisations.", "The onsets rest on HSE06's gap, which is too narrow in such halides, and leave out excitons, which lower a real edge and so take back part of that error. In our tests on five, that gap lay from 1.5 eV under the measured edge of absorption to 0.3 above it.", "The remaining notes are on the crystal's structure and ground state.", "The gap of a halide in r²SCAN+rVV10 is typically 25 to 35% too narrow, by our tests.", "With spin–orbit coupling a gap in r²SCAN+rVV10 is usually too narrow, so it needn't be nearer the real one than the gap without."], "caution": "Some of these results are doubtful; see the notes after them.", "values": {"refractive_index_at_long_wavelengths": 1.74, "electronic_permittivity": 3.02, "refractive_index_at_589_nm": 1.77, "refractive_index_at_589_nm_by_polarisation": {"along a": 1.76, "along b": 1.79, "along c": 1.76}, "birefringence_at_long_wavelengths": 0.027, "birefringence_at_589_nm": 0.032, "abbe_number": 31, "onset_of_direct_absorption_at_1_per_μm_eV": 4.85, "onset_above_band_gap_eV": 0.39, "onset_of_direct_absorption_at_10_per_μm_eV": 5.75, "direct_absorption_at_589_nm_per_μm": 0, "efficiency_of_an_ideal_solar_cell_0.5_μm_thick_by_direct_absorption_percent": 0.0}, "structure": {"cell": {"a": 5.305, "b": 5.683, "c": 16.98}, "sites": [["Rb", "4i", 0, 0, 0.3548], ["Mg", "2a", 0, 0, 0], ["I", "2d", 0.5, 0, 0.5], ["Br", "2b", 0, 0.5, 0.5], ["Br", "4i", 0, 0, 0.1575]], "relaxed_in": "r²SCAN+rVV10", "starting_structure": "a calculated one from the Alexandria database"}, "ground_state": {"method": "r²SCAN+rVV10", "program": "dft", "energy_above_hull_meV_per_atom": 66, "magnetic_order": "none"}, "notes_on_the_results": {"notes": ["Every transition is moved up by 0.42 eV, which makes the least direct gap 4.80 eV, as in HSE06. The band gap in HSE06 is 4.46 eV, and without phonons nothing is absorbed between the two.", "The transition across r²SCAN+rVV10's least direct gap, at Γ, is allowed: its Kane energy 2|p|²/m is 3.09 eV, as a mean over polarisations (0.00 along a, 9.3 along b and 0.00 along c).", "Some polarisation reaches 1 per μm at 4.80 eV, and at 5.00 eV all of them do, a spread of 0.19 eV. By axis, it is first reached at 4.96 eV along a, 4.80 eV along b and 5.00 eV along c.", "Up to 12 eV, the mean ε₂, smoothed by 0.1 eV, has a peak of 5.3 at 8.3 eV.", "Spin–orbit coupling, which is left out, narrows the least direct gap by 0.21 eV, and may move the onsets by as much."]}, "run_times": {"this_property": ["HSE06 single point with band energies (7 atoms, 32 k-points, bands at 4 k-points): 17 s on 16 vCPUs (Intel Xeon).", "r²SCAN+rVV10 single point with independent-particle optics (7 atoms, 64 k-points, 77 bands, k·p interpolation between the k-points): 65 s on 4 vCPUs (Intel Xeon).", "r²SCAN+rVV10 single point with independent-particle optics (7 atoms, 64 k-points, 1 k-point for the optics, 21 empty bands): 34 s on 4 vCPUs (Intel Xeon).", "Together these used 11 vCPU-minutes."]}}